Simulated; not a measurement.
{"formula": "Ti3Ni12Al", "space_group": "P4/mmm", "property": "plasma frequency and Fermi velocity", "method": {"name": "r²SCAN", "program": "The DFT code and BoltzTraP2 26.3.1", "known_error": "In our tests on 28 metals, its plasma frequencies missed the measured ones by 13% in the median and were mostly too high, most of all in the magnets Fe and FeSn, at 1.7 and 2.6 times the measured."}, "notes": ["The sums over the Fermi surface are at 300 K, without spin–orbit coupling. The plasma frequency is Drude's, unscreened. All electrons are taken to have one mean free path λ, which isn't calculated. Correlations that make electrons heavier are left out.", "These are the figures of the magnetic order that is given, and can change much with that order."], "caution": "Some of these results are doubtful; see the notes after them.", "structure": {"cell": {"a": 3.564, "c": 14.186}, "sites": [["Ti", "1a", 0, 0, 0], ["Ti", "2g", 0, 0, 0.2541], ["Ni", "1c", 0.5, 0.5, 0], ["Ni", "1d", 0.5, 0.5, 0.5], ["Ni", "2h", 0.5, 0.5, 0.2513], ["Ni", "4i", 0, 0.5, 0.1257], ["Ni", "4i", 0, 0.5, 0.3771], ["Al", "1b", 0, 0, 0.5]], "relaxed_in": "r²SCAN", "starting_structure": "a calculated one from the Alexandria database"}, "values": {"plasma_frequency_eV": 2.28, "rms_fermi_velocity_1e5_m_per_s": 2.47, "resistivity_times_mean_free_path_1e-16_ohm_m2": 32.2, "lowest_plasma_frequency_eV": 2.01, "highest_plasma_frequency_eV": 2.4, "resistivity_times_mean_free_path_along_best_axis_1e-16_ohm_m2": 29.1, "resistivity_times_mean_free_path_along_worst_axis_1e-16_ohm_m2": 40.6, "spin_polarisation_of_current_percent": 4}, "ground_state": {"method": "r²SCAN", "program": "dft", "energy_above_hull_meV_per_atom": 1, "magnetic_order": "ferromagnetic", "kind_of_order_is_decided_in_this_method": false}, "notes_on_the_results": {"notes": ["The plasma frequency is 2.40 eV in the ab plane and 2.01 along c, with a root mean square of 2.28.", "The resistivity times λ is 29.1 × 10⁻¹⁶ Ω m² in the ab plane and 40.6 along c, with a harmonic mean of 32.2.", "The mean plasma frequency is 1.65 eV for the majority spin and 1.58 eV for the minority spin, which add in squares. In these sums the two spins have 0.06 and 0.31 states per eV and atom, with root-mean-square velocities of 4.31 and 1.87 × 10⁵ m/s. With one relaxation time, the current's spin polarisation is 4%, in favour of the majority spin.", "A check of the slopes at some points suggests that the interpolation makes the plasma frequency about 5% too low.", "The remaining notes are on the crystal's structure and ground state.", "The magnetic order is undecided, since no order with opposed spins was tried. DFT often gives a metal weak moments that the real one lacks, so this one's may not be real."]}, "run_times": {"this_property": ["r²SCAN single point with band energies, 76 runs (16 atoms, 1,176 k-points, spin-polarised): from 33 s (bands at 56 k-points) to 4.2 min (bands at 307 k-points) on 16 vCPUs, summing to 81 min.", "BoltzTraP2, band interpolation and Boltzmann transport, 5 runs (16 atoms): from 6 s (25 bands, 56 irreducible k-points) to 32 s (25 bands, 1,805 irreducible k-points) on 4 vCPUs (Intel Xeon), summing to 64 s.", "BoltzTraP2, band interpolation and Boltzmann transport, 2 runs (16 atoms, 25 bands): 2.5 min (4,914 irreducible k-points) and 16 min (13,357 irreducible k-points) on 32 vCPUs.", "Together these used 32 vCPU-hours."]}}